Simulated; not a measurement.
{"formula": "Sc2MgAu4Sn", "space_group": "R-3m", "property": "electric field gradients and quadrupole couplings", "method": {"name": "r²SCAN", "program": "dft", "known_error": "These runs use's own PAW data, which differ from the ground state's."}, "notes": ["The gradients are for atoms at rest. Vzz is the tensor's principal value of largest size. A coupling is the size of eQVzz/h, for the isotope's tabulated quadrupole moment Q (Stone, IAEA, INDC(NDS)-0833, 2021). A site's number counts its element's sites in the structure's order.", "Spin–orbit coupling is left out, which can move the gradients at and beside Au and Sn. In our tests it moved some heavy elements' by next to nothing, and Bi's in Bi₂Se₃ by over half."], "caution": "Some of these results are doubtful; see the notes after them.", "values": {"sites": {"Sc": {"Vzz_1e21_V_per_m2": 0.56, "asymmetry": 0.0, "isotope": "45Sc", "quadrupole_coupling_size_MHz": 3.0, "highest_NQR_line_MHz": 0.643}, "Mg": {"Vzz_1e21_V_per_m2": -0.43, "asymmetry": 0.0, "isotope": "25Mg", "quadrupole_coupling_size_MHz": 2.05, "highest_NQR_line_MHz": 0.616}, "Au1": {"Vzz_1e21_V_per_m2": -1.42, "asymmetry": 0.0, "Vzz_axis": "along c (along its bonds to Mg and Sc)", "isotope": "197Au", "quadrupole_coupling_size_MHz": 18.8, "highest_NQR_line_MHz": 9.4}, "Au2": {"Vzz_1e21_V_per_m2": 6.95, "asymmetry": 0.0, "Vzz_axis": "along c (along its bonds to Sc and Sn)", "isotope": "197Au", "quadrupole_coupling_size_MHz": 91.9, "highest_NQR_line_MHz": 46.0}, "Sn": {"Vzz_1e21_V_per_m2": 3.14, "asymmetry": 0.0}}}, "structure": {"cell": {"a": 4.727, "c": 23.521}, "sites": [["Sc", "6c", 0, 0, 0.2471], ["Mg", "3a", 0, 0, 0], ["Au", "6c", 0, 0, 0.1172], ["Au", "6c", 0, 0, 0.3669], ["Sn", "3b", 0, 0, 0.5]], "relaxed_in": "r²SCAN", "starting_structure": "a calculated one from the Alexandria database"}, "ground_state": {"method": "r²SCAN", "program": "dft", "energy_above_hull_meV_per_atom": 88, "magnetic_order": "none"}, "notes_on_the_results": {"notes": ["By Löwdin's projections in the DFT code, Au1's d orbitals hold 9.65 electrons, and dxy + dx²−y² − (dxz + dyz)/2 − dz² is −0.04, with z along the axis of Vzz; Au2's d orbitals hold 9.71 electrons, and dxy + dx²−y² − (dxz + dyz)/2 − dz² is +0.04, with z along the axis of Vzz. These counts move charge from anions to cations, so they compare only between sites with like neighbours, and to about 0.03 electron. A positive imbalance makes Vzz more positive, but uneven p orbitals, which aren't counted, often outweigh it.", "The gradient at Au1 and Au2 is less sure than the known error says. Those of linear gold(I) were 11 to 38% too small, and those of square-planar gold(III) up to 1.9 mm/s off, most of all where the measured one is near zero.", "At Sc, Mg and Sn, a coarser mesh of k-points may change the gradient by up to a quarter, or by 0.04 × 10²¹ V/m² where it is small."]}, "run_times": {"this_property": ["r²SCAN single point with electric field gradients (8 atoms, 2,916 k-points): 83 s on 4 vCPUs (Intel Xeon).", "r²SCAN single point with electric field gradients on a coarser k-mesh as a check (8 atoms, 1,372 k-points): 87 s on 4 vCPUs (Intel Xeon).", "r²SCAN single point (8 atoms, 784 k-points): 30 s on 4 vCPUs (AMD EPYC).", "Together these used 13 vCPU-minutes."]}}